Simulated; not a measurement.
{"formula": "CaLaPt", "space_group": "F-43m", "property": "relaxed structure and formation energy", "method": {"name": "r²SCAN", "program": "our DFT code", "known_error": "On alloys and other crystals with few anions or none in our tests, it missed measured formation enthalpies by 0.05 eV per atom and volumes by 1.5% on average. Its competing phases and elements may have used any of our builds. Put on one zero, their energies agreed within 0.13 meV per atom in nine of ten, but about one magnetic run in fifty ended in another state."}, "notes": ["A learned potential took the relaxation's first steps, and DFT finished it. No distortion of lower symmetry was looked for, except any that an order of spins or orbitals brings, so the crystal may be unstable against one.", "The values with spin–orbit coupling rest on a further run, with no atom moved. All the others leave it out. In our tests on six compounds, our DFT code and VASP differed by 0.01 eV per atom on average in the coupling's effect on the formation energy.", "The hull is built from a list of measured and predicted phases of these elements, in the same method. Most of those were relaxed by a learned potential and then loosely by DFT, which in a few left the potential's cell as it was.", "In our tests the cohesive energies of 22 transition metals missed by 0.4 eV per atom on average, and a compound carries its elements' errors in proportion.", "The states at the Fermi level are averaged over about 0.1 eV.", "The formation energy is relative to fcc Ca, double hcp La and fcc Pt."], "values": {"formation_energy_eV_per_atom": -0.811, "energy_above_hull_meV_per_atom": 75, "cohesive_energy_eV_per_atom": 4.71, "band_gap_eV": 0.0, "states_at_fermi_level_per_eV_per_atom": 1.33, "unenhanced_sommerfeld_coefficient_mJ_per_K2_per_mol_of_atoms": 3.14, "density_g_per_cm3": 7.0, "volume_Å3_per_atom": 29.58, "magnetic_order": "none", "formation_energy_with_spin_orbit_eV_per_atom": -0.797, "band_gap_with_spin_orbit_eV": 0.0, "states_at_fermi_level_with_spin_orbit_per_eV_per_atom": 1.33, "dimensions_of_bonding": 3, "is_polar": false, "nearest_neighbours_Å": {"Ca–Pt": 3.07, "La–Pt": 3.07}, "neighbours": {"Ca": "4 Pt at 3.07 Å and 6 La at 3.54 Å", "La": "4 Pt at 3.07 Å and 6 Ca at 3.54 Å", "Pt": "4 La at 3.07 Å and 4 Ca at 3.07 Å"}, "lowest_mixture_of_other_formulas": [{"formula": "Ca4LaPt2", "space_group": "C2/c", "share_of_atoms": 0.583, "formation_energy_eV_per_atom": -0.759, "structure_is_from": "our own calculations"}, {"formula": "La4Pt3", "space_group": "R-3c", "share_of_atoms": 0.324, "formation_energy_eV_per_atom": -1.126, "structure_is_from": "Alexandria"}, {"formula": "La7Pt3", "space_group": "P6_3mc", "share_of_atoms": 0.093, "formation_energy_eV_per_atom": -0.844, "structure_is_from": "the Materials Project"}], "energy_above_that_mixture_meV_per_atom": 75}, "structure": {"cell": {"a": 7.081}, "sites": [["Ca", "4a", 0, 0, 0], ["La", "4b", 0.5, 0.5, 0.5], ["Pt", "4c", 0.25, 0.25, 0.25]], "relaxed_in": "r²SCAN", "before_relaxation": {"source": "a calculated one from the Open Quantum Materials Database", "space_group": "F-43m", "cell": {"a": 7.094}, "sites": [["Ca", "4a", 0, 0, 0], ["La", "4b", 0.5, 0.5, 0.5], ["Pt", "4c", 0.25, 0.25, 0.25]]}}, "notes_on_the_results": {"notes": ["Another structure of this formula, one from Alexandria in space group P4/mmm, lies 67 meV per atom below the crystal. That structure has a formation energy of −0.877 eV per atom and 33.3 Å³ per atom, and is listed with 3 atoms in its primitive cell. On its own mesh of k-points, that structure's gap is zero in r²SCAN.", "No lower state came from starting with parallel or opposed spins. The first, coarse run had moments, which died in the relaxation."]}, "run_times": {"relaxation_and_ground_state": ["The learned potential PET-MAD, first guess at the structure, which DFT may not use (3 atoms): 11 s on 4 vCPUs (Intel Xeon).", "Our DFT code, r²SCAN single point, 13 runs: from 4 s (3 atoms, 8×8×8 k-mesh, light settings) to 27 s (6 atoms, 216 k-points, spin-polarised, light settings) on 4 vCPUs, summing to 2.8 min.", "Our DFT code, r²SCAN relaxation, 3 runs (3 atoms): from 14 s (13×13×13 k-mesh, 3 steps) to 28 s (432 k-points, spin-polarised, 4 steps) on 4 vCPUs (Intel Xeon), summing to 57 s.", "Our DFT code, r²SCAN single point with band energies (3 atoms, 8×8×8 k-mesh, bands at 96 k-points): 12 s on 4 vCPUs (Intel Xeon).", "Our DFT code, r²SCAN single point with density of states (3 atoms, 12×12×12 k-mesh): 9 s on 4 vCPUs (AMD EPYC).", "Our DFT code, r²SCAN+SOC single point with density of states (3 atoms, 12×12×12 k-mesh): 6 s on 16 vCPUs (AMD EPYC).", "Together these used 19 vCPU-minutes."]}}